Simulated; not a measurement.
{"material": "Pt on AlGaN₂(10-10)", "family": "contacts to nitride semiconductors", "design": {"semiconductor": "AlGaN2", "face": "(10-10)", "contact": "Pt"}, "name": "Pt on AlGaN₂(10-10)", "semiconductor": "AlGaN2", "semiconductor_face": "(10-10)", "contact": "Pt", "contact_structure": "fcc", "contact_space_group": "Fm-3m", "spin": "none, so any magnetic order is left out", "terminating_element": null, "segregated_element": null, "method": "Periodic cells of alternating semiconductor and contact, each with two interfaces and its own orientation of the contact, which takes the strain. The learned potential PET-MAD chose each cell's endings and arrangement. Our DFT code then relaxed all but the semiconductor's middle in r²SCAN (with that build's own PAW datasets, at 570 eV). That build's own runs of the bulk crystals set its energies and levels against tables of the crystals' lattices, energies of formation and HSE06 band edges. Those tables and the comparison with measurements were made beforehand, with older builds of our DFT code. A barrier joins r²SCAN's Fermi level to the bulk's HSE06 band edges through the electrostatic potential in that middle, with spin–orbit coupling in the valence edge. It is the named face's, and the interface energy is the mean of that face's and the opposite one's. The interface energy is against the bulk semiconductor and the strained contact, whose strain energy is the learned potential's, at the chemical potentials given, which are in the middle of any range that is left free, and against the pure element for any added atoms. That with no reservoir has each cell at the potentials that favour it least, of those that the two crystals allow with the difference between the two mixed elements held as given. A relaxation has settled once its forces are under 0.12 eV/Å and the next step promises under 0.03 eV, or once they are under 0.35 eV/Å and two steps have gained under 0.03 eV.", "check_against_measurements": {"summary": "This method failed its comparison with measurements on such contacts. Against published electron barriers of 13 contacts on GaN and AlN, it was 1.16 eV off (root mean square), though studies of n-type and p-type layers differ by more than that among themselves. Within one study, the difference between two contacts was 1.00 eV off, which is worse than the 0.42 eV of predicting none. AlGaN₂, BN, most compounds and interface energies are unchecked. That comparison came before the search was made to favour stoichiometric faces, and a rerun of most of its cases was still worse than predicting none. The calculated gaps of GaN and AlN are 3.15 and 5.61 eV, against a measured 3.43 (Liu et al., MRS Proceedings) and 6.02 (Physical Review B 82, 075208, 2010). So these values are this method's, and aren't known to be a real contact's.", "properties": {}}, "notes": ["this face is nonpolar, but the ordered crystal's two sides differ, so the barrier is one side's, and is rough, as the potential's slope in the semiconductor's middle is followed in a straight line to the face", "every interface is clean and at 0 K; the search lets the outer 3 to 4 Å of each crystal mix, which for a reactive metal can take up most or all of the contact, as that may be only 11 Å thick", "the search is short and can miss the lowest arrangement, and the barriers have no image lowering or band bending", "the k-mesh is shifted to leave out the zone's centre, so states at a band's very edge aren't sampled; a negative barrier means that the Fermi level lies in the band, and its size is rough", "VASP supplied the band edges' small steps from the k-mesh to the true extrema, and the spin–orbit shift", "the two mixed elements' chemical potentials differ as the energies of formation of AlN and GaN do, or as nearly as the contact allows", "in choosing the cells, any more or less N than a stoichiometric face has was priced at whichever end of the semiconductor's range of chemical potentials favours it least", "AlGaN₂ is an ordered crystal, which stands for the alloy with equal parts"], "electron_barrier_eV": 2.35, "hole_barrier_eV": 1.83, "hse06_band_gap_eV": 4.18, "interface_energy_J_per_m2": 1.23, "interface_energy_with_no_reservoir_J_per_m2": 1.52, "values_are": "means over the cells", "cells_without_a_result": 0, "barrier_standard_error_eV": 0.16, "barrier_standard_error_is": "from the 0.27 eV by which such a contact's cells usually scatter", "chemical_potentials_against_the_elements_eV": {"Al": -2.6, "Ga": -0.65, "N": -0.65, "Pt": 0.0}, "cells": [{"contact_face": "(311)", "contact_strains_percent": [1.0, -1.3], "area_angstrom2": 64.1, "formula": "Al36Ga39N72Pt52", "electron_barrier_eV": 2.3, "hole_barrier_eV": 1.88, "interface_energy_J_per_m2": 1.48, "rough_electron_barrier_at_the_opposite_face_eV": 2.33, "k_mesh": [4, 4, 1], "largest_force_eV_per_angstrom": 0.065, "relaxation_settled": true, "thickest_mixed_layer_angstrom": 1.3, "contact_atoms": 52, "contact_atoms_over_3.6_angstrom_from_the_semiconductors": 26, "structure_from_the_learned_potential": {"lattice_angstrom": [[-6.291, 0.0, 0.0], [-3.145, -10.195, 0.0], [-0.964, -3.016, 38.324]], "species": ["Pt", "Pt", "Pt", "Pt", "Pt", "Pt", "Ga", "Pt", "Pt", "Pt", "Pt", "Pt", "Pt", "Pt", "Pt", "Al", "N", "Al", "Al", "N", "N", "N", "Al", "Ga", "Ga", "N", "Ga", "N", "Ga", "N", "N", "N", "Al", "Al", "N", "Al", "N", "Al", "N", "N", "N", "N", "N", "Ga", "Ga", "Ga", "Ga", "Al", "N", "Al", "N", "Al", "N", "Al", "N", "Ga", "N", "Ga", "N", "Ga", "N", "Ga", "N", "Al", "N", "Al", "N", "Al", "N", "Al", "N", "Ga", "N", "Ga", "N", "Ga", "N", "Ga", "N", "Al", "N", "Al", "N", "Al", "N", "Al", "N", "Ga", "N", "Ga", "N", "Ga", "N", "Ga", "N", "Al", "N", "Al", "N", "Al", "N", "Al", "N", "Ga", "N", "Ga", "N", "Ga", "N", "Ga", "N", "Al", "N", "Al", "N", "Al", "N", "Al", "N", "Ga", "N", "Ga", "N", "Ga", "N", "Ga", "N", "Al", "Al", "Al", "Al", "N", "N", "N", "N", "N", "N", "Ga", "N", "Ga", "Ga", "N", "Ga", "Al", "N", "N", "N", "Al", "Al", "Al", "N", "N", "N", "N", "Ga", "N", "Ga", "Ga", "Ga", "Pt", "Ga", "Pt", "Pt", "Pt", "Ga", "Pt", "Pt", "Pt", "Pt", "Pt", "Pt", "Pt", "Pt", "Pt", "Pt", "Pt", "Pt", "Pt", "Pt", "Pt", "Pt", "Pt", "Pt", "Pt", "Pt", "Pt", "Pt", "Pt", "Pt", "Pt", "Pt", "Pt", "Pt", "Pt", "Pt", "Pt", "Pt", "Pt", "Pt"], "cartesian_positions_angstrom": [[-7.013, -5.932, -15.693], [-5.206, -7.988, -15.652], [-2.657, -3.842, -15.638], [-4.52, -1.817, -15.589], [-3.24, -9.972, -15.547], [-1.984, -1.45, -14.575], [-4.138, -5.992, -14.383], [-7.225, -9.66, -14.099], [-5.774, -4.234, -13.716], [-1.949, -5.126, -13.448], [-6.281, -7.112, -13.349], [-5.896, -1.511, -13.344], [-4.698, -9.36, -13.31], [-2.671, -7.767, -13.172], [-3.52, -2.972, -13.15], [-3.161, -0.004, -11.454], [-3.188, -1.911, -11.396], [-6.298, -5.044, -11.337], [-3.174, -10.133, -11.293], [-6.299, -1.817, -11.306], [-3.14, -6.968, -11.304], [-6.295, -6.924, -11.28], [-3.128, -5.064, -11.269], [-1.59, -2.538, -10.51], [-4.734, -7.658, -10.467], [-7.847, -9.601, -10.468], [-4.746, -2.551, -10.45], [-4.768, -9.607, -10.413], [-7.844, -7.653, -10.434], [-4.716, -4.502, -10.414], [-1.558, -4.477, -10.388], [-1.581, -1.889, -8.658], [-4.712, 0.006, -8.63], [-1.587, -0.004, -8.605], [-4.715, -6.988, -8.635], [-4.72, -5.097, -8.599], [-4.72, -1.883, -8.632], [-7.853, -5.087, -8.59], [-7.859, -6.983, -8.617], [-3.146, -9.615, -7.73], [-6.298, -9.612, -7.713], [-3.145, -4.517, -7.709], [-6.285, -4.51, -7.702], [-3.146, -2.552, -7.728], [-6.298, -2.544, -7.728], [-3.146, -7.649, -7.721], [-6.285, -7.648, -7.715], [-3.145, -5.09, -5.895], [-3.146, -6.986, -5.904], [-6.289, -5.088, -5.892], [-6.29, -6.984, -5.9], [-3.144, -10.186, -5.903], [-6.293, -1.886, -5.908], [-6.292, -10.188, -5.897], [-3.145, -1.888, -5.908], [-4.718, -7.645, -4.994], [-4.718, -9.611, -4.994], [-7.864, -7.645, -4.994], [-7.864, -9.611, -4.994], [-1.573, -2.548, -4.994], [-1.573, -4.514, -4.994], [-4.718, -2.548, -4.994], [-4.718, -4.514, -4.994], [-1.573, -5.086, -3.178], [-7.864, -6.978, -3.178], [-4.718, -5.086, -3.178], [-4.718, -6.978, -3.178], [-7.864, -10.184, -3.178], [-4.718, -1.881, -3.178], [-4.718, -10.184, -3.178], [-1.573, -1.881, -3.178], [-3.145, -7.645, -2.27], [-3.145, -9.611, -2.27], [-6.291, -7.645, -2.27], [-6.291, -9.611, -2.27], [-6.291, -2.548, -2.27], [-6.291, -4.514, -2.27], [-3.145, -2.548, -2.27], [-3.145, -4.514, -2.27], [-6.291, -5.086, -0.454], [-6.291, -6.978, -0.454], [-3.145, -5.086, -0.454], [-3.145, -6.978, -0.454], [-6.291, -10.184, -0.454], [-3.145, -1.881, -0.454], [-3.145, -10.184, -0.454], [-6.291, -1.881, -0.454], [-7.864, -7.645, 0.454], [-7.864, -9.611, 0.454], [-4.718, -7.645, 0.454], [-4.718, -9.611, 0.454], [-4.718, -2.548, 0.454], [-4.718, -4.514, 0.454], [-1.573, -2.548, 0.454], [-1.573, -4.514, 0.454], [-4.718, -5.086, 2.27], [-4.718, -6.978, 2.27], [-1.573, -5.086, 2.27], [-7.864, -6.978, 2.27], [-4.718, -10.184, 2.27], [-1.573, -1.881, 2.27], [-7.864, -10.184, 2.27], [-4.718, -1.881, 2.27], [-6.291, -7.645, 3.178], [-6.291, -9.611, 3.178], [-3.145, -7.645, 3.178], [-3.145, -9.611, 3.178], [-3.145, -2.548, 3.178], [-3.145, -4.514, 3.178], [-6.291, -2.548, 3.178], [-6.291, -4.514, 3.178], [-3.145, -5.086, 4.994], [-3.145, -6.978, 4.994], [-6.291, -5.086, 4.994], [-6.291, -6.978, 4.994], [-3.145, -10.184, 4.994], [-6.291, -1.881, 4.994], [-6.291, -10.184, 4.994], [-3.145, -1.881, 4.994], [-4.718, -7.644, 5.893], [-4.721, -9.607, 5.899], [-7.863, -7.643, 5.902], [-7.865, -9.608, 5.9], [-1.569, -2.547, 5.897], [-1.569, -4.511, 5.903], [-4.72, -2.542, 5.908], [-4.72, -4.505, 5.899], [-4.717, -5.078, 7.709], [-4.725, 0.016, 7.712], [-1.585, 0.016, 7.711], [-7.848, -5.084, 7.718], [-4.712, -6.974, 7.704], [-1.564, -1.878, 7.715], [-7.862, -6.979, 7.723], [-4.723, -1.88, 7.74], [-3.138, -4.503, 8.596], [-3.157, -9.616, 8.61], [-3.128, -2.547, 8.607], [-6.307, -9.604, 8.62], [-3.152, -7.653, 8.612], [-6.276, -7.642, 8.612], [-6.28, -4.496, 8.642], [-6.302, -2.544, 8.647], [-3.138, -5.08, 10.397], [-3.083, -1.857, 10.42], [-6.24, -6.931, 10.407], [-3.164, -6.955, 10.425], [-0.043, 0.017, 10.428], [-3.163, 0.029, 10.452], [-6.248, -5.06, 10.479], [-6.333, -1.879, 10.517], [-4.742, -9.548, 11.214], [-7.919, -9.529, 11.237], [-4.663, -4.397, 11.29], [-4.67, -2.443, 11.277], [-1.574, -4.544, 11.284], [-7.842, -7.566, 11.296], [-4.698, -7.621, 11.399], [-1.618, -2.593, 11.499], [-1.901, -5.67, 13.114], [-4.083, -4.331, 13.156], [-4.828, -10.036, 13.242], [-8.28, -9.515, 13.323], [-6.342, -7.751, 13.386], [-6.135, -1.565, 13.558], [-3.681, -1.747, 13.549], [-3.788, -7.49, 13.975], [-1.541, -3.258, 14.165], [-5.882, -5.413, 14.452], [-5.318, -3.012, 15.473], [-3.42, -5.084, 15.51], [-7.892, -7.154, 15.491], [-6.054, -9.266, 15.558], [-1.068, -0.996, 15.611], [-7.287, -4.65, 16.713], [-3.491, -8.805, 16.604], [-2.928, -2.644, 16.691], [-5.375, -6.785, 16.732], [-4.798, -0.636, 16.649], [-6.668, -2.275, 17.918], [-2.882, -6.414, 17.898], [-2.324, -0.246, 17.943], [-4.771, -4.358, 17.925], [-7.341, -8.44, 17.882], [-9.24, -10.073, 19.121], [-2.272, -3.962, 19.086], [-4.825, -8.018, 19.088], [-4.188, -1.943, 19.134], [-6.708, -5.994, 19.124], [-8.606, -7.675, 20.323], [-1.68, -1.521, 20.344], [-4.205, -5.645, 20.333], [-6.728, -9.696, 20.314], [-6.096, -3.558, 20.34], [-1.625, -5.297, 21.52], [-4.242, -9.321, 21.582], [-3.578, -3.206, 21.447], [-6.096, -7.292, 21.586], [-5.55, -1.172, 21.6]]}, "structure_relaxed_in_r2scan": {"lattice_angstrom": [[-6.291, 0.0, 0.0], [-3.145, -10.195, 0.0], [-0.981, -2.915, 38.345]], "species": ["Pt", "Pt", "Pt", "Pt", "Pt", "Pt", "Ga", "Pt", "Pt", "Pt", "Pt", "Pt", "Pt", "Pt", "Pt", "Al", "N", "Al", "Al", "N", "N", "N", "Al", "Ga", "Ga", "N", "Ga", "N", "Ga", "N", "N", "N", "Al", "Al", "N", "Al", "N", "Al", "N", "N", "N", "N", "N", "Ga", "Ga", "Ga", "Ga", "Al", "N", "Al", "N", "Al", "N", "Al", "N", "Ga", "N", "Ga", "N", "Ga", "N", "Ga", "N", "Al", "N", "Al", "N", "Al", "N", "Al", "N", "Ga", "N", "Ga", "N", "Ga", "N", "Ga", "N", "Al", "N", "Al", "N", "Al", "N", "Al", "N", "Ga", "N", "Ga", "N", "Ga", "N", "Ga", "N", "Al", "N", "Al", "N", "Al", "N", "Al", "N", "Ga", "N", "Ga", "N", "Ga", "N", "Ga", "N", "Al", "N", "Al", "N", "Al", "N", "Al", "N", "Ga", "N", "Ga", "N", "Ga", "N", "Ga", "N", "Al", "Al", "Al", "Al", "N", "N", "N", "N", "N", "N", "Ga", "N", "Ga", "Ga", "N", "Ga", "Al", "N", "N", "N", "Al", "Al", "Al", "N", "N", "N", "N", "Ga", "N", "Ga", "Ga", "Ga", "Pt", "Ga", "Pt", "Pt", "Pt", "Ga", "Pt", "Pt", "Pt", "Pt", "Pt", "Pt", "Pt", "Pt", "Pt", "Pt", "Pt", "Pt", "Pt", "Pt", "Pt", "Pt", "Pt", "Pt", "Pt", "Pt", "Pt", "Pt", "Pt", "Pt", "Pt", "Pt", "Pt", "Pt", "Pt", "Pt", "Pt", "Pt", "Pt", "Pt"], "cartesian_positions_angstrom": [[-7.053, -5.982, -15.711], [-5.238, -8.028, -15.689], [-2.698, -3.879, -15.668], [-4.561, -1.873, -15.578], [-3.268, -10.02, -15.613], [-2.008, -1.497, -14.614], [-4.165, -6.04, -14.414], [-7.265, -9.643, -14.179], [-5.789, -4.274, -13.719], [-1.982, -5.161, -13.494], [-6.268, -7.142, -13.362], [-5.932, -1.482, -13.355], [-4.708, -9.397, -13.369], [-2.678, -7.799, -13.146], [-3.544, -2.96, -13.155], [-3.144, 0.002, -11.456], [-3.179, -1.899, -11.39], [-6.277, -5.034, -11.342], [-3.177, -10.111, -11.304], [-6.289, -1.792, -11.308], [-3.143, -6.953, -11.294], [-6.288, -6.91, -11.286], [-3.116, -5.052, -11.279], [-1.58, -2.522, -10.513], [-4.733, -7.644, -10.464], [-7.84, -9.587, -10.471], [-4.738, -2.532, -10.453], [-4.764, -9.593, -10.398], [-7.839, -7.634, -10.438], [-4.704, -4.489, -10.406], [-1.541, -4.465, -10.392], [-1.576, -1.882, -8.656], [-4.709, 0.015, -8.637], [-1.584, 0.005, -8.604], [-4.714, -6.978, -8.63], [-4.714, -5.087, -8.602], [-4.718, -1.875, -8.63], [-7.848, -5.077, -8.596], [-7.855, -6.973, -8.615], [-3.141, -9.608, -7.726], [-6.297, -9.606, -7.708], [-3.139, -4.51, -7.707], [-6.28, -4.504, -7.699], [-3.143, -2.548, -7.73], [-6.295, -2.541, -7.729], [-3.143, -7.645, -7.722], [-6.283, -7.645, -7.714], [-3.145, -5.088, -5.896], [-3.146, -6.984, -5.903], [-6.289, -5.086, -5.893], [-6.289, -6.981, -5.9], [-3.144, -10.185, -5.904], [-6.292, -1.884, -5.908], [-6.293, -10.188, -5.897], [-3.144, -1.887, -5.908], [-4.718, -7.645, -4.994], [-4.718, -9.611, -4.994], [-7.864, -7.645, -4.994], [-7.864, -9.611, -4.994], [-1.573, -2.548, -4.994], [-1.573, -4.514, -4.994], [-4.718, -2.548, -4.994], [-4.718, -4.514, -4.994], [-1.573, -5.086, -3.178], [-7.864, -6.978, -3.178], [-4.718, -5.086, -3.178], [-4.718, -6.978, -3.178], [-7.864, -10.184, -3.178], [-4.718, -1.881, -3.178], [-4.718, -10.184, -3.178], [-1.573, -1.881, -3.178], [-3.145, -7.645, -2.27], [-3.145, -9.611, -2.27], [-6.291, -7.645, -2.27], [-6.291, -9.611, -2.27], [-6.291, -2.548, -2.27], [-6.291, -4.514, -2.27], [-3.145, -2.548, -2.27], [-3.145, -4.514, -2.27], [-6.291, -5.086, -0.454], [-6.291, -6.978, -0.454], [-3.145, -5.086, -0.454], [-3.145, -6.978, -0.454], [-6.291, -10.184, -0.454], [-3.145, -1.881, -0.454], [-3.145, -10.184, -0.454], [-6.291, -1.881, -0.454], [-7.864, -7.645, 0.454], [-7.864, -9.611, 0.454], [-4.718, -7.645, 0.454], [-4.718, -9.611, 0.454], [-4.718, -2.548, 0.454], [-4.718, -4.514, 0.454], [-1.573, -2.548, 0.454], [-1.573, -4.514, 0.454], [-4.718, -5.086, 2.27], [-4.718, -6.978, 2.27], [-1.573, -5.086, 2.27], [-7.864, -6.978, 2.27], [-4.718, -10.184, 2.27], [-1.573, -1.881, 2.27], [-7.864, -10.184, 2.27], [-4.718, -1.881, 2.27], [-6.291, -7.645, 3.178], [-6.291, -9.611, 3.178], [-3.145, -7.645, 3.178], [-3.145, -9.611, 3.178], [-3.145, -2.548, 3.178], [-3.145, -4.514, 3.178], [-6.291, -2.548, 3.178], [-6.291, -4.514, 3.178], [-3.145, -5.086, 4.994], [-3.145, -6.978, 4.994], [-6.291, -5.086, 4.994], [-6.291, -6.978, 4.994], [-3.145, -10.184, 4.994], [-6.291, -1.881, 4.994], [-6.291, -10.184, 4.994], [-3.145, -1.881, 4.994], [-4.717, -7.648, 5.894], [-4.718, -9.61, 5.898], [-7.863, -7.647, 5.898], [-7.865, -9.611, 5.897], [-1.568, -2.551, 5.898], [-1.569, -4.512, 5.901], [-4.721, -2.547, 5.908], [-4.72, -4.508, 5.899], [-4.716, -5.09, 7.709], [-4.721, 0.002, 7.707], [-1.574, 0.004, 7.71], [-7.849, -5.094, 7.714], [-4.71, -6.986, 7.706], [-1.553, -1.889, 7.719], [-7.856, -6.988, 7.717], [-4.72, -1.894, 7.743], [-3.137, -4.515, 8.588], [-3.145, -9.63, 8.613], [-3.122, -2.563, 8.608], [-6.299, -9.614, 8.597], [-3.142, -7.668, 8.611], [-6.278, -7.656, 8.614], [-6.28, -4.51, 8.638], [-6.295, -2.558, 8.664], [-3.132, -5.104, 10.385], [-3.07, -1.881, 10.415], [-6.242, -6.96, 10.412], [-3.145, -6.978, 10.415], [-0.019, -0.004, 10.44], [-3.151, 0.004, 10.414], [-6.26, -5.089, 10.471], [-6.308, -1.901, 10.542], [-4.736, -9.586, 11.187], [-7.883, -9.538, 11.225], [-4.667, -4.438, 11.268], [-4.644, -2.489, 11.297], [-1.581, -4.557, 11.273], [-7.839, -7.583, 11.351], [-4.68, -7.667, 11.376], [-1.605, -2.618, 11.525], [-1.92, -5.648, 13.136], [-4.165, -4.498, 13.144], [-4.941, -10.059, 13.221], [-7.832, -9.635, 13.317], [-6.178, -7.575, 13.443], [-6.131, -1.408, 13.625], [-3.681, -1.925, 13.564], [-3.575, -7.73, 13.822], [-1.47, -3.234, 14.158], [-5.962, -5.316, 14.58], [-5.324, -2.952, 15.524], [-3.449, -5.051, 15.523], [-7.914, -7.09, 15.498], [-6.121, -9.176, 15.564], [-1.151, -0.937, 15.631], [-7.355, -4.603, 16.783], [-3.545, -8.729, 16.562], [-2.94, -2.588, 16.72], [-5.415, -6.721, 16.808], [-4.848, -0.562, 16.612], [-6.716, -2.204, 17.928], [-2.924, -6.366, 17.91], [-2.362, -0.167, 17.945], [-4.811, -4.287, 17.946], [-7.386, -8.381, 17.903], [-9.271, -10.008, 19.11], [-2.325, -3.901, 19.128], [-4.861, -7.976, 19.12], [-4.236, -1.858, 19.108], [-6.769, -5.946, 19.162], [-8.67, -7.626, 20.326], [-1.726, -1.448, 20.324], [-4.283, -5.584, 20.322], [-6.779, -9.641, 20.318], [-6.152, -3.502, 20.345], [-1.689, -5.241, 21.524], [-4.293, -9.261, 21.587], [-3.634, -3.15, 21.436], [-6.177, -7.242, 21.632], [-5.592, -1.107, 21.577]]}}, {"contact_face": "(311)", "contact_strains_percent": [-2.2, -4.5], "area_angstrom2": 48.1, "formula": "Al27Ga29N53Pt41", "electron_barrier_eV": 2.49, "hole_barrier_eV": 1.69, "interface_energy_J_per_m2": 1.11, "rough_electron_barrier_at_the_opposite_face_eV": 2.31, "k_mesh": [4, 4, 1], "largest_force_eV_per_angstrom": 0.076, "relaxation_settled": true, "thickest_mixed_layer_angstrom": 0.8, "contact_atoms": 41, "contact_atoms_over_3.6_angstrom_from_the_semiconductors": 24, "structure_from_the_learned_potential": {"lattice_angstrom": [[3.145, 5.098, 0.0], [-6.291, 5.098, 0.0], [-1.704, 3.524, 38.703]], "species": ["Pt", "Pt", "Pt", "Pt", "Pt", "Pt", "Pt", "Pt", "Pt", "Pt", "Pt", "Ga", "Pt", "Al", "N", "Al", "N", "Al", "Ga", "N", "Ga", "N", "Ga", "N", "N", "Al", "Al", "N", "N", "Al", "N", "N", "Ga", "Ga", "N", "Ga", "Al", "N", "Al", "N", "Al", "N", "Ga", "N", "Ga", "N", "Ga", "N", "Al", "N", "Al", "N", "Al", "N", "Ga", "N", "Ga", "N", "Ga", "N", "Al", "N", "Al", "N", "Al", "N", "Ga", "N", "Ga", "N", "Ga", "N", "Al", "N", "Al", "N", "Al", "N", "Ga", "N", "Ga", "N", "Ga", "N", "Al", "N", "Al", "N", "Al", "N", "Ga", "N", "Ga", "N", "Ga", "N", "Al", "Al", "Al", "N", "N", "N", "N", "N", "N", "Ga", "Ga", "Ga", "Al", "Al", "N", "Al", "N", "N", "N", "N", "N", "Ga", "Ga", "Ga", "Pt", "Ga", "Pt", "Pt", "Pt", "Pt", "Pt", "Pt", "Pt", "Pt", "Pt", "Pt", "Pt", "Pt", "Pt", "Pt", "Pt", "Pt", "Pt", "Pt", "Pt", "Pt", "Pt", "Pt", "Pt", "Pt", "Pt", "Pt", "Pt", "Pt"], "cartesian_positions_angstrom": [[-0.578, 6.737, -15.99], [0.948, 1.625, -15.946], [0.239, 4.17, -15.923], [-4.482, 4.209, -15.85], [-2.923, 7.396, -14.859], [-1.276, 2.346, -14.612], [-2.106, 4.88, -14.592], [2.594, 4.819, -14.4], [0.216, 5.607, -13.586], [-4.491, 5.723, -13.434], [-3.681, 3.04, -13.358], [0.621, 3.019, -13.167], [-3.155, 8.033, -12.329], [-6.235, 5.182, -11.398], [-3.16, 3.304, -11.352], [-3.198, 5.218, -11.317], [0.023, 3.233, -11.312], [0.002, 5.107, -11.247], [-1.584, 2.568, -10.536], [1.619, 5.707, -10.464], [-1.585, 7.656, -10.477], [-1.578, 5.691, -10.416], [-4.681, 7.648, -10.427], [-4.759, 5.69, -10.333], [-1.582, 3.201, -8.671], [1.598, 5.124, -8.616], [-1.582, 5.094, -8.606], [-1.586, 8.296, -8.639], [1.592, 3.231, -8.626], [-4.731, 5.087, -8.564], [0.005, 5.674, -7.731], [-3.147, 5.671, -7.7], [-0.005, 2.559, -7.735], [0.004, 7.638, -7.735], [-0.002, 0.595, -7.692], [-3.145, 7.633, -7.709], [-3.144, 5.1, -5.887], [-3.146, 3.206, -5.915], [-0.002, 0.011, -5.885], [-3.144, 8.311, -5.902], [0.002, 5.108, -5.901], [-0.001, 3.214, -5.914], [-1.573, 7.647, -4.994], [-1.573, 5.681, -4.994], [1.573, 2.55, -4.994], [-4.718, 5.681, -4.994], [-1.573, 2.55, -4.994], [1.573, 5.681, -4.994], [-1.573, 5.109, -3.178], [-1.573, 3.217, -3.178], [-4.718, 5.109, -3.178], [-1.573, 8.314, -3.178], [1.573, 5.109, -3.178], [1.573, 3.217, -3.178], [-3.145, 2.55, -2.27], [0.0, 5.681, -2.27], [-3.145, 7.647, -2.27], [-3.145, 5.681, -2.27], [0.0, 2.55, -2.27], [0.0, 0.584, -2.27], [0.0, 5.109, -0.454], [0.0, 3.217, -0.454], [-3.145, 5.109, -0.454], [-3.145, 3.217, -0.454], [0.0, 0.012, -0.454], [-3.145, 8.314, -0.454], [-1.573, 2.55, 0.454], [1.573, 5.681, 0.454], [-1.573, 7.647, 0.454], [-1.573, 5.681, 0.454], [1.573, 2.55, 0.454], [-4.718, 5.681, 0.454], [1.573, 5.109, 2.27], [1.573, 3.217, 2.27], [-1.573, 5.109, 2.27], [-1.573, 3.217, 2.27], [-4.718, 5.109, 2.27], [-1.573, 8.314, 2.27], [0.0, 2.55, 3.178], [0.0, 0.584, 3.178], [-3.145, 2.55, 3.178], [0.0, 5.681, 3.178], [-3.145, 7.647, 3.178], [-3.145, 5.681, 3.178], [0.0, 0.012, 4.994], [-3.145, 8.314, 4.994], [0.0, 5.109, 4.994], [0.0, 3.217, 4.994], [-3.145, 5.109, 4.994], [-3.145, 3.217, 4.994], [1.577, 2.555, 5.907], [-4.718, 5.689, 5.889], [-1.572, 2.553, 5.9], [1.572, 5.686, 5.895], [-1.577, 7.649, 5.903], [-1.573, 5.686, 5.9], [-4.716, 5.116, 7.694], [1.573, 5.113, 7.705], [-1.573, 5.116, 7.717], [-1.574, 3.22, 7.72], [-1.586, 8.318, 7.724], [1.586, 3.219, 7.734], [0.006, 0.596, 8.59], [-3.157, 5.695, 8.604], [0.008, 5.686, 8.612], [-0.01, 7.64, 8.608], [0.004, 2.565, 8.623], [-3.141, 7.653, 8.672], [-3.124, 10.23, 10.384], [-3.167, 5.098, 10.41], [-3.188, 3.205, 10.419], [0.016, 5.144, 10.448], [0.014, 3.26, 10.439], [-3.135, 8.343, 10.533], [-1.596, 5.711, 11.215], [-4.723, 5.756, 11.233], [1.623, 5.786, 11.262], [-1.581, 2.645, 11.351], [1.551, 2.584, 11.41], [-1.554, 7.647, 11.489], [-2.037, 4.586, 12.905], [2.089, 5.114, 13.009], [-4.835, 5.497, 13.323], [0.857, 3.015, 13.781], [-0.856, 8.089, 13.832], [-0.026, 5.598, 14.214], [-3.141, 8.822, 15.048], [-2.472, 6.276, 15.092], [-0.737, 1.209, 15.177], [-1.617, 3.685, 15.291], [-3.996, 4.419, 16.365], [-4.712, 6.948, 16.347], [0.851, 4.392, 16.498], [0.004, 6.976, 16.524], [-2.369, 7.625, 17.661], [-1.575, 5.085, 17.726], [-0.741, 2.542, 17.736], [-6.235, 5.096, 17.701], [-3.907, 5.747, 18.958], [-3.125, 3.189, 18.982], [0.836, 5.749, 19.0], [1.611, 3.201, 18.943], [-2.322, 8.948, 20.208], [-1.545, 6.396, 20.236], [-0.758, 3.844, 20.238], [0.063, 1.315, 20.255], [-3.864, 7.055, 21.498], [-3.098, 4.498, 21.522], [-2.295, 1.974, 21.508], [1.592, 4.488, 21.459]]}, "structure_relaxed_in_r2scan": {"lattice_angstrom": [[3.145, 5.098, 0.0], [-6.291, 5.098, 0.0], [-1.677, 3.55, 38.673]], "species": ["Pt", "Pt", "Pt", "Pt", "Pt", "Pt", "Pt", "Pt", "Pt", "Pt", "Pt", "Ga", "Pt", "Al", "N", "Al", "N", "Al", "Ga", "N", "Ga", "N", "Ga", "N", "N", "Al", "Al", "N", "N", "Al", "N", "N", "Ga", "Ga", "N", "Ga", "Al", "N", "Al", "N", "Al", "N", "Ga", "N", "Ga", "N", "Ga", "N", "Al", "N", "Al", "N", "Al", "N", "Ga", "N", "Ga", "N", "Ga", "N", "Al", "N", "Al", "N", "Al", "N", "Ga", "N", "Ga", "N", "Ga", "N", "Al", "N", "Al", "N", "Al", "N", "Ga", "N", "Ga", "N", "Ga", "N", "Al", "N", "Al", "N", "Al", "N", "Ga", "N", "Ga", "N", "Ga", "N", "Al", "Al", "Al", "N", "N", "N", "N", "N", "N", "Ga", "Ga", "Ga", "Al", "Al", "N", "Al", "N", "N", "N", "N", "N", "Ga", "Ga", "Ga", "Pt", "Ga", "Pt", "Pt", "Pt", "Pt", "Pt", "Pt", "Pt", "Pt", "Pt", "Pt", "Pt", "Pt", "Pt", "Pt", "Pt", "Pt", "Pt", "Pt", "Pt", "Pt", "Pt", "Pt", "Pt", "Pt", "Pt", "Pt", "Pt", "Pt"], "cartesian_positions_angstrom": [[-0.616, 6.8, -15.976], [0.892, 1.652, -15.941], [0.209, 4.213, -15.933], [-4.52, 4.252, -15.859], [-3.001, 7.468, -14.871], [-1.31, 2.391, -14.621], [-2.146, 4.937, -14.6], [2.566, 4.883, -14.365], [0.17, 5.633, -13.628], [-4.502, 5.736, -13.452], [-3.685, 3.066, -13.34], [0.586, 3.029, -13.18], [-3.144, 8.04, -12.337], [-6.219, 5.182, -11.384], [-3.146, 3.302, -11.34], [-3.189, 5.203, -11.322], [0.04, 3.224, -11.297], [0.02, 5.106, -11.283], [-1.57, 2.561, -10.528], [1.627, 5.701, -10.455], [-1.581, 7.65, -10.483], [-1.561, 5.682, -10.422], [-4.661, 7.644, -10.43], [-4.744, 5.685, -10.322], [-1.575, 3.198, -8.662], [1.601, 5.122, -8.625], [-1.574, 5.092, -8.619], [-1.58, 8.29, -8.634], [1.599, 3.229, -8.621], [-4.724, 5.083, -8.566], [0.009, 5.672, -7.728], [-3.138, 5.669, -7.698], [0.005, 2.555, -7.739], [0.007, 7.634, -7.738], [0.002, 0.593, -7.688], [-3.14, 7.631, -7.709], [-3.142, 5.1, -5.892], [-3.145, 3.204, -5.911], [-0.003, 0.01, -5.89], [-3.144, 8.31, -5.897], [0.002, 5.107, -5.907], [-0.0, 3.212, -5.911], [-1.573, 7.647, -4.994], [-1.573, 5.681, -4.994], [1.573, 2.55, -4.994], [-4.718, 5.681, -4.994], [-1.573, 2.55, -4.994], [1.573, 5.681, -4.994], [-1.573, 5.109, -3.178], [-1.573, 3.217, -3.178], [-4.718, 5.109, -3.178], [-1.573, 8.314, -3.178], [1.573, 5.109, -3.178], [1.573, 3.217, -3.178], [-3.145, 2.55, -2.27], [0.0, 5.681, -2.27], [-3.145, 7.647, -2.27], [-3.145, 5.681, -2.27], [0.0, 2.55, -2.27], [0.0, 0.584, -2.27], [0.0, 5.109, -0.454], [0.0, 3.217, -0.454], [-3.145, 5.109, -0.454], [-3.145, 3.217, -0.454], [0.0, 0.012, -0.454], [-3.145, 8.314, -0.454], [-1.573, 2.55, 0.454], [1.573, 5.681, 0.454], [-1.573, 7.647, 0.454], [-1.573, 5.681, 0.454], [1.573, 2.55, 0.454], [-4.718, 5.681, 0.454], [1.573, 5.109, 2.27], [1.573, 3.217, 2.27], [-1.573, 5.109, 2.27], [-1.573, 3.217, 2.27], [-4.718, 5.109, 2.27], [-1.573, 8.314, 2.27], [0.0, 2.55, 3.178], [0.0, 0.584, 3.178], [-3.145, 2.55, 3.178], [0.0, 5.681, 3.178], [-3.145, 7.647, 3.178], [-3.145, 5.681, 3.178], [0.0, 0.012, 4.994], [-3.145, 8.314, 4.994], [0.0, 5.109, 4.994], [0.0, 3.217, 4.994], [-3.145, 5.109, 4.994], [-3.145, 3.217, 4.994], [1.578, 2.553, 5.911], [-4.718, 5.688, 5.887], [-1.572, 2.551, 5.902], [1.573, 5.685, 5.892], [-1.578, 7.647, 5.908], [-1.572, 5.685, 5.898], [-4.714, 5.112, 7.697], [1.577, 5.11, 7.707], [-1.57, 5.112, 7.719], [-1.571, 3.216, 7.717], [-1.586, 8.314, 7.726], [1.591, 3.216, 7.732], [0.01, 0.592, 8.589], [-3.154, 5.693, 8.601], [0.011, 5.685, 8.604], [-0.007, 7.636, 8.611], [0.008, 2.558, 8.625], [-3.14, 7.651, 8.685], [-3.115, 10.225, 10.395], [-3.166, 5.093, 10.409], [-3.187, 3.198, 10.415], [0.023, 5.139, 10.442], [0.024, 3.256, 10.426], [-3.133, 8.336, 10.545], [-1.592, 5.689, 11.213], [-4.714, 5.75, 11.24], [1.63, 5.79, 11.252], [-1.57, 2.653, 11.353], [1.546, 2.57, 11.421], [-1.548, 7.622, 11.488], [-2.026, 4.547, 12.93], [2.05, 5.11, 13.013], [-4.85, 5.491, 13.336], [0.824, 3.032, 13.78], [-0.878, 8.062, 13.825], [-0.041, 5.577, 14.284], [-3.158, 8.805, 15.039], [-2.472, 6.262, 15.086], [-0.731, 1.19, 15.176], [-1.593, 3.651, 15.33], [-4.002, 4.409, 16.324], [-4.722, 6.931, 16.331], [0.862, 4.37, 16.531], [0.004, 6.966, 16.546], [-2.384, 7.629, 17.645], [-1.595, 5.093, 17.708], [-0.747, 2.531, 17.75], [-6.233, 5.089, 17.695], [-3.924, 5.752, 18.944], [-3.142, 3.209, 18.96], [0.815, 5.753, 19.006], [1.625, 3.203, 18.943], [-2.328, 8.981, 20.218], [-1.568, 6.431, 20.206], [-0.756, 3.875, 20.224], [0.059, 1.34, 20.227], [-3.876, 7.11, 21.482], [-3.109, 4.543, 21.483], [-2.294, 2.023, 21.461], [1.587, 4.541, 21.45]]}}, {"contact_face": "(311)", "contact_strains_percent": [-2.2, -4.5], "area_angstrom2": 48.1, "formula": "Al27Ga30N54Pt40", "electron_barrier_eV": 2.27, "hole_barrier_eV": 1.92, "interface_energy_J_per_m2": 1.08, "rough_electron_barrier_at_the_opposite_face_eV": 2.06, "k_mesh": [4, 4, 1], "largest_force_eV_per_angstrom": 0.068, "relaxation_settled": true, "thickest_mixed_layer_angstrom": 0.0, "contact_atoms": 40, "contact_atoms_over_3.6_angstrom_from_the_semiconductors": 25, "structure_from_the_learned_potential": {"lattice_angstrom": [[3.145, 5.098, 0.0], [-6.291, 5.098, 0.0], [0.79, -1.428, 38.925]], "species": ["Pt", "Pt", "Pt", "Pt", "Pt", "Pt", "Pt", "Pt", "Pt", "Pt", "Pt", "Pt", "Ga", "Ga", "Al", "Al", "N", "Al", "N", "N", "Ga", "N", "N", "N", "Ga", "Ga", "Al", "N", "Al", "Al", "N", "N", "N", "N", "N", "Ga", "Ga", "Ga", "Al", "N", "Al", "N", "Al", "N", "Ga", "N", "Ga", "N", "Ga", "N", "Al", "N", "Al", "N", "Al", "N", "Ga", "N", "Ga", "N", "Ga", "N", "Al", "N", "Al", "N", "Al", "N", "Ga", "N", "Ga", "N", "Ga", "N", "Al", "N", "Al", "N", "Al", "N", "Ga", "N", "Ga", "N", "Ga", "N", "Al", "N", "Al", "N", "Al", "N", "Ga", "N", "Ga", "N", "Ga", "N", "Al", "Al", "Al", "N", "N", "N", "N", "N", "Ga", "Ga", "N", "Ga", "Al", "N", "Al", "N", "N", "Al", "N", "N", "N", "Ga", "Ga", "Ga", "Ga", "Pt", "Pt", "Pt", "Pt", "Pt", "Pt", "Pt", "Pt", "Pt", "Pt", "Pt", "Pt", "Pt", "Pt", "Pt", "Pt", "Pt", "Pt", "Pt", "Pt", "Pt", "Pt", "Pt", "Pt", "Pt", "Pt", "Pt", "Pt"], "cartesian_positions_angstrom": [[-0.652, 6.909, -16.64], [-4.606, 4.417, -16.511], [0.083, 4.361, -16.477], [0.835, 1.814, -16.365], [-3.962, 8.771, -15.278], [-2.228, 3.692, -15.314], [1.663, 6.234, -15.184], [-1.603, 7.875, -14.39], [-0.491, 5.433, -13.798], [-3.14, 5.633, -13.768], [-5.692, 5.353, -13.732], [-0.038, 2.827, -13.44], [-2.637, 2.544, -13.103], [-3.761, 7.868, -13.029], [-3.14, 5.105, -11.375], [-0.029, 5.076, -11.371], [-3.094, 3.208, -11.355], [-3.115, 10.216, -11.328], [0.013, 3.196, -11.331], [-3.203, 8.334, -11.272], [-1.565, 7.636, -10.509], [1.564, 5.685, -10.48], [-1.578, 5.687, -10.448], [-4.698, 5.675, -10.418], [-1.553, 2.538, -10.413], [-4.742, 7.625, -10.372], [1.568, 5.103, -8.627], [-1.57, 8.291, -8.664], [-1.573, 5.11, -8.62], [-4.711, 5.083, -8.607], [-1.566, 3.213, -8.617], [1.56, 3.214, -8.594], [-0.002, 0.577, -7.727], [0.001, 5.683, -7.726], [-3.144, 5.676, -7.716], [-0.006, 7.645, -7.723], [-3.136, 7.641, -7.72], [-0.005, 2.543, -7.692], [-3.144, 5.105, -5.896], [-3.147, 3.21, -5.91], [-0.001, 0.006, -5.899], [-3.143, 8.307, -5.909], [0.001, 5.11, -5.9], [-0.002, 3.215, -5.894], [-1.573, 7.647, -4.994], [-1.573, 5.681, -4.994], [1.573, 2.55, -4.994], [-4.718, 5.681, -4.994], [-1.573, 2.55, -4.994], [1.573, 5.681, -4.994], [-1.573, 5.109, -3.178], [-1.573, 3.217, -3.178], [-4.718, 5.109, -3.178], [-1.573, 8.314, -3.178], [1.573, 5.109, -3.178], [1.573, 3.217, -3.178], [-3.145, 2.55, -2.27], [0.0, 5.681, -2.27], [-3.145, 7.647, -2.27], [-3.145, 5.681, -2.27], [0.0, 2.55, -2.27], [0.0, 0.584, -2.27], [0.0, 5.109, -0.454], [0.0, 3.217, -0.454], [-3.145, 5.109, -0.454], [-3.145, 3.217, -0.454], [0.0, 0.012, -0.454], [-3.145, 8.314, -0.454], [-1.573, 2.55, 0.454], [1.573, 5.681, 0.454], [-1.573, 7.647, 0.454], [-1.573, 5.681, 0.454], [1.573, 2.55, 0.454], [-4.718, 5.681, 0.454], [1.573, 5.109, 2.27], [1.573, 3.217, 2.27], [-1.573, 5.109, 2.27], [-1.573, 3.217, 2.27], [-4.718, 5.109, 2.27], [-1.573, 8.314, 2.27], [0.0, 2.55, 3.178], [0.0, 0.584, 3.178], [-3.145, 2.55, 3.178], [0.0, 5.681, 3.178], [-3.145, 7.647, 3.178], [-3.145, 5.681, 3.178], [0.0, 0.012, 4.994], [-3.145, 8.314, 4.994], [0.0, 5.109, 4.994], [0.0, 3.217, 4.994], [-3.145, 5.109, 4.994], [-3.145, 3.217, 4.994], [1.577, 2.547, 5.894], [-4.714, 5.679, 5.906], [-1.576, 2.555, 5.897], [1.574, 5.689, 5.89], [-1.573, 7.654, 5.913], [-1.58, 5.69, 5.9], [1.577, 5.112, 7.692], [-1.586, 5.125, 7.712], [-4.707, 5.106, 7.721], [1.583, 3.216, 7.709], [-1.577, 3.229, 7.714], [-1.576, 8.309, 7.752], [-0.004, 5.716, 8.562], [0.01, 0.578, 8.597], [0.003, 2.539, 8.582], [0.015, 7.671, 8.648], [-3.153, 5.678, 8.674], [-3.159, 7.639, 8.65], [0.002, 5.142, 10.341], [0.03, 3.27, 10.356], [-3.139, 10.198, 10.407], [-3.186, 8.309, 10.5], [-3.115, 3.236, 10.509], [-3.152, 5.11, 10.529], [1.571, 5.798, 11.113], [-1.532, 5.713, 11.263], [-4.757, 5.69, 11.343], [-1.575, 7.673, 11.367], [-1.476, 2.664, 11.39], [1.506, 2.535, 11.393], [1.479, 5.37, 12.911], [-1.095, 5.335, 13.268], [-5.329, 5.354, 13.373], [0.139, 2.874, 13.5], [-1.492, 7.898, 13.748], [-2.224, 1.991, 14.688], [-3.777, 7.105, 14.749], [-3.054, 4.548, 14.881], [1.752, 4.507, 15.064], [0.207, 1.332, 16.008], [-1.445, 6.369, 16.07], [-0.699, 3.842, 16.054], [-2.223, 8.941, 16.189], [-3.03, 3.151, 17.374], [-3.802, 5.71, 17.416], [1.68, 3.146, 17.424], [0.886, 5.709, 17.362], [-1.488, 5.012, 18.673], [-2.239, 7.576, 18.681], [-3.03, 10.123, 18.645], [-0.666, 2.468, 18.571], [0.124, 6.9, 19.848], [-3.834, 4.34, 19.99], [-4.599, 6.883, 19.905], [0.88, 4.33, 19.899], [-1.481, 3.663, 21.207], [-2.308, 6.163, 21.253], [-3.047, 8.748, 21.206], [-0.644, 1.126, 21.096]]}, "structure_relaxed_in_r2scan": {"lattice_angstrom": [[3.145, 5.098, 0.0], [-6.291, 5.098, 0.0], [0.735, -1.454, 38.888]], "species": ["Pt", "Pt", "Pt", "Pt", "Pt", "Pt", "Pt", "Pt", "Pt", "Pt", "Pt", "Pt", "Ga", "Ga", "Al", "Al", "N", "Al", "N", "N", "Ga", "N", "N", "N", "Ga", "Ga", "Al", "N", "Al", "Al", "N", "N", "N", "N", "N", "Ga", "Ga", "Ga", "Al", "N", "Al", "N", "Al", "N", "Ga", "N", "Ga", "N", "Ga", "N", "Al", "N", "Al", "N", "Al", "N", "Ga", "N", "Ga", "N", "Ga", "N", "Al", "N", "Al", "N", "Al", "N", "Ga", "N", "Ga", "N", "Ga", "N", "Al", "N", "Al", "N", "Al", "N", "Ga", "N", "Ga", "N", "Ga", "N", "Al", "N", "Al", "N", "Al", "N", "Ga", "N", "Ga", "N", "Ga", "N", "Al", "Al", "Al", "N", "N", "N", "N", "N", "Ga", "Ga", "N", "Ga", "Al", "N", "Al", "N", "N", "Al", "N", "N", "N", "Ga", "Ga", "Ga", "Ga", "Pt", "Pt", "Pt", "Pt", "Pt", "Pt", "Pt", "Pt", "Pt", "Pt", "Pt", "Pt", "Pt", "Pt", "Pt", "Pt", "Pt", "Pt", "Pt", "Pt", "Pt", "Pt", "Pt", "Pt", "Pt", "Pt", "Pt", "Pt"], "cartesian_positions_angstrom": [[-0.668, 6.984, -16.662], [-4.588, 4.52, -16.557], [0.105, 4.451, -16.496], [0.858, 1.882, -16.344], [-4.005, 8.84, -15.201], [-2.172, 3.764, -15.388], [1.65, 6.316, -15.186], [-1.581, 8.044, -14.458], [-0.515, 5.552, -13.814], [-3.186, 5.532, -13.724], [-5.73, 5.467, -13.734], [-0.061, 2.929, -13.443], [-2.653, 2.651, -13.123], [-3.677, 7.786, -13.044], [-3.151, 5.089, -11.338], [-0.035, 5.09, -11.391], [-3.098, 3.197, -11.321], [-3.11, 10.202, -11.349], [0.01, 3.215, -11.326], [-3.2, 8.32, -11.274], [-1.572, 7.622, -10.498], [1.569, 5.676, -10.492], [-1.58, 5.677, -10.437], [-4.711, 5.669, -10.4], [-1.543, 2.529, -10.417], [-4.748, 7.623, -10.385], [1.568, 5.099, -8.642], [-1.572, 8.287, -8.654], [-1.572, 5.101, -8.621], [-4.718, 5.081, -8.605], [-1.562, 3.204, -8.611], [1.56, 3.209, -8.594], [-0.007, 0.574, -7.721], [0.003, 5.678, -7.726], [-3.144, 5.671, -7.712], [-0.004, 7.639, -7.725], [-3.139, 7.635, -7.721], [-0.003, 2.537, -7.692], [-3.144, 5.103, -5.896], [-3.146, 3.208, -5.908], [-0.003, 0.004, -5.9], [-3.144, 8.305, -5.907], [0.001, 5.109, -5.902], [-0.001, 3.214, -5.891], [-1.573, 7.647, -4.994], [-1.573, 5.681, -4.994], [1.573, 2.55, -4.994], [-4.718, 5.681, -4.994], [-1.573, 2.55, -4.994], [1.573, 5.681, -4.994], [-1.573, 5.109, -3.178], [-1.573, 3.217, -3.178], [-4.718, 5.109, -3.178], [-1.573, 8.314, -3.178], [1.573, 5.109, -3.178], [1.573, 3.217, -3.178], [-3.145, 2.55, -2.27], [0.0, 5.681, -2.27], [-3.145, 7.647, -2.27], [-3.145, 5.681, -2.27], [0.0, 2.55, -2.27], [0.0, 0.584, -2.27], [0.0, 5.109, -0.454], [0.0, 3.217, -0.454], [-3.145, 5.109, -0.454], [-3.145, 3.217, -0.454], [0.0, 0.012, -0.454], [-3.145, 8.314, -0.454], [-1.573, 2.55, 0.454], [1.573, 5.681, 0.454], [-1.573, 7.647, 0.454], [-1.573, 5.681, 0.454], [1.573, 2.55, 0.454], [-4.718, 5.681, 0.454], [1.573, 5.109, 2.27], [1.573, 3.217, 2.27], [-1.573, 5.109, 2.27], [-1.573, 3.217, 2.27], [-4.718, 5.109, 2.27], [-1.573, 8.314, 2.27], [0.0, 2.55, 3.178], [0.0, 0.584, 3.178], [-3.145, 2.55, 3.178], [0.0, 5.681, 3.178], [-3.145, 7.647, 3.178], [-3.145, 5.681, 3.178], [0.0, 0.012, 4.994], [-3.145, 8.314, 4.994], [0.0, 5.109, 4.994], [0.0, 3.217, 4.994], [-3.145, 5.109, 4.994], [-3.145, 3.217, 4.994], [1.578, 2.545, 5.895], [-4.713, 5.679, 5.902], [-1.576, 2.554, 5.899], [1.575, 5.689, 5.885], [-1.573, 7.653, 5.918], [-1.579, 5.69, 5.898], [1.578, 5.109, 7.69], [-1.581, 5.122, 7.714], [-4.706, 5.103, 7.72], [1.591, 3.213, 7.707], [-1.574, 3.226, 7.715], [-1.572, 8.307, 7.758], [0.002, 5.714, 8.557], [0.01, 0.576, 8.588], [0.009, 2.537, 8.582], [0.02, 7.666, 8.658], [-3.149, 5.678, 8.663], [-3.157, 7.638, 8.665], [0.022, 5.143, 10.345], [0.054, 3.272, 10.344], [-3.136, 10.191, 10.401], [-3.178, 8.299, 10.518], [-3.113, 3.231, 10.517], [-3.151, 5.104, 10.515], [1.582, 5.823, 11.103], [-1.524, 5.693, 11.25], [-4.754, 5.681, 11.317], [-1.564, 7.647, 11.394], [-1.456, 2.704, 11.382], [1.506, 2.52, 11.412], [1.631, 5.523, 12.937], [-1.066, 5.203, 13.225], [-5.278, 5.257, 13.361], [0.124, 2.75, 13.519], [-1.463, 7.798, 13.794], [-2.235, 1.986, 14.778], [-3.797, 7.109, 14.693], [-3.063, 4.56, 14.879], [1.686, 4.49, 15.037], [0.187, 1.356, 16.018], [-1.472, 6.398, 16.123], [-0.7, 3.88, 16.033], [-2.241, 8.983, 16.139], [-3.034, 3.18, 17.356], [-3.834, 5.736, 17.377], [1.685, 3.167, 17.39], [0.892, 5.733, 17.365], [-1.52, 5.047, 18.646], [-2.265, 7.614, 18.651], [-3.055, 10.153, 18.622], [-0.67, 2.502, 18.56], [0.077, 6.937, 19.823], [-3.888, 4.383, 19.936], [-4.619, 6.912, 19.893], [0.864, 4.358, 19.848], [-1.506, 3.705, 21.123], [-2.365, 6.205, 21.231], [-3.087, 8.773, 21.195], [-0.685, 1.14, 21.066]]}}], "notes_on_the_results": {"notes": ["the search could add or remove atoms at the chemical potentials given, as if from a reservoir, and the interface energy includes what that gained; had the two crystals been their only source, with pure elements left over or the alloy's proportions shifted, the same cells would give 1.52 J/m², or less if those elements reacted in turn"]}, "run_times": ["structure search with the learned potential PET-MAD, 3 runs (150 to 199 atoms): 689 to 849 s each on 16 vCPUs (AMD EPYC).", "r²SCAN relaxation of a contact's cell in our DFT code, 3 runs (150 to 199 atoms): 90 to 187 s each on 16 vCPUs (AMD EPYC).", "r²SCAN single point of a contact's cell in our DFT code (199 atoms): 208 s on 32 vCPUs (Intel Xeon).", "r²SCAN single point of the bulk semiconductor in our DFT code (4 atoms): 5 s on 16 vCPUs (Intel Xeon).", "r²SCAN single points of the bulk references in our DFT code, 3 runs (1 to 4 atoms): 10 to 19 s each on 8 vCPUs (Intel Xeon).", "r²SCAN single points of the bulk references in our DFT code, 2 runs (1 to 4 atoms): 4 to 7 s each on 16 vCPUs (AMD EPYC).", "r²SCAN single point of a contact's cell in our DFT code, 2 runs (150 to 151 atoms): 153 to 190 s each on 16 vCPUs (AMD EPYC)."]}